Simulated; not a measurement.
{"formula": "LiScTl2", "space_group": "P4/mmm", "property": "electric field gradients and quadrupole couplings", "method": {"name": "r²SCAN", "program": "dft", "known_error": "In our tests on 74 crystals, 83 quadrupole couplings of various elements lay typically 10% from the measured ones, and within 25% four times in five, though small ones can be far off."}, "notes": ["The gradients are for atoms at rest. Vzz is the tensor's principal value of largest size. A coupling is the size of eQVzz/h, for the isotope's tabulated quadrupole moment Q (Stone, IAEA, INDC(NDS)-0833, 2021).", "Spin–orbit coupling is left out, which can move the gradients at and beside Tl. In our tests it moved some heavy elements' by next to nothing, and Bi's in Bi₂Se₃ by over half.", "We haven't compared a gradient at Tl with measurement, so the known error doesn't cover it."], "caution": "Some of these results are doubtful; see the notes after them.", "structure": {"cell": {"a": 4.914, "c": 3.635}, "sites": [["Li", "1a", 0, 0, 0], ["Sc", "1c", 0.5, 0.5, 0], ["Tl", "2e", 0, 0.5, 0.5]], "relaxed_in": "r²SCAN", "starting_structure": "a calculated one from the Open Quantum Materials Database"}, "values": {"sites": {"Li": {"Vzz_1e21_V_per_m2": 0.07, "asymmetry": 0.0, "isotope": "7Li", "quadrupole_coupling_size_MHz": 0.064, "highest_NQR_line_MHz": 0.032}, "Sc": {"Vzz_1e21_V_per_m2": -1.65, "asymmetry": 0.0, "Vzz_axis": "along c", "isotope": "45Sc", "quadrupole_coupling_size_MHz": 8.8, "highest_NQR_line_MHz": 1.89}, "Tl": {"Vzz_1e21_V_per_m2": 24.7, "asymmetry": 0.41}}}, "ground_state": {"method": "r²SCAN", "program": "dft", "energy_above_hull_meV_per_atom": 0, "magnetic_order": "none"}, "notes_on_the_results": {"notes": ["At Li and Tl, a coarser mesh of k-points may change the gradient by up to a quarter, or by 0.04 × 10²¹ V/m² where it is small.", "The remaining notes are on the crystal's structure and ground state.", "Learned potentials relaxed some other structures of this formula and put them higher, and DFT didn't calculate them, so one may still be lower."]}, "run_times": {"this_property": ["r²SCAN single point with electric field gradients (4 atoms, 11,264 k-points): 22 s on 16 vCPUs (Intel Xeon).", "r²SCAN single point with electric field gradients (4 atoms, 4,320 k-points): 32 s on 4 vCPUs (Intel Xeon).", "Together these used 8.0 vCPU-minutes."]}}